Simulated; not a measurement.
{"material": "amorphous Y₃₄Hf₃₃Si₃₃ oxide", "family": "amorphous high-κ oxides", "design": {"base": "Hf", "second": "Y", "second_percent": 34, "third": "Si", "third_percent": 33, "fourth": null, "fourth_percent": 0, "nitrogen": 0}, "nominal_atomic_percent": {"Hf": 11.66, "O": 64.66, "Si": 11.66, "Y": 12.01}, "method": "One cell of this glass, which learned potentials quenched from the melt and DFT then relaxed. One cell's values scatter about the glass's. Springs kept the hot anions from pairing. So fast a quench leaves more disorder than a real glass has, and the composition may really crystallise or unmix. VASP then calculated the cells in r²SCAN+rVV10 at one k-point, without spin. A cell counts as relaxed if no force is over 0.15 eV/Å. A learned potential proposes how the ions follow a strain or a field, and directions in which it slides are pinned. That can leave one cell's modulus a fifth too high. The moduli are Voigt's averages, an upper bound. Neighbours are counted within 1.32 times the cation's usual distance to its three nearest anions, and their means are over the cations. The mean bond length averages each kind of bond's median. The formation energy is from the elements' crystals and molecules, whose runs had their own cutoff and k-meshes, with no correction. The electrons' responses are plain r²SCAN's. The spectrum is of independent electrons on a finer mesh, with the empty bands raised by HSE06's shift. Tauc's line is fitted where α is 30,000 to 200,000 per cm, and no gap is given where it ends well below the cells' lowest transitions. The index is at 633 nm, from ε∞ in a finite field, with that spectrum's dispersion.", "check_against_measurements": {"summary": "Against measurements on dense films and bulk glasses of oxides and oxynitrides, this method's mean error, and its root-mean-square error in a change, were: density 1% low and 5% (45 cases); Young's modulus 18% low and 21% (29 cases); index 1% high and 3% (34 cases); dielectric constant κ 3% low and 37% (76 cases); Tauc gap 13% low and 23% (31 cases, and 1 with no value). Over amorphous materials of all sorts, they were 1% high and 2% for 50 bond lengths, and 1% high and 13% for 53 coordination numbers. No formation energy or thermal conductivity was compared.", "properties": {"density": {"bar": "met", "least_change_taken_as_resolved": "12%"}, "Young's modulus": {"bar": "missed, with an error in a change of 21% (23% among films), against a bar of 11% and 64% for predicting no change", "least_change_taken_as_resolved": "26%"}, "refractive index": {"bar": "missed, with an error in a change of 4.1% among films, against a bar of 3.5% and 19% for predicting no change", "least_change_taken_as_resolved": "7%"}, "dielectric constant κ": {"bar": "missed, with an error in a change of 37% (45% among films), against a bar of 15% and 90% for predicting no change", "least_change_taken_as_resolved": "57%"}, "Tauc gap": {"bar": "missed, with an error in a change of 23%, against a bar of 9% and 39% for predicting no change", "least_change_taken_as_resolved": "26%"}, "mean bond length": {"bar": "missed, with an error in a change of 2.7% among films, against a bar of 2% and 22% for predicting no change", "least_change_taken_as_resolved": "4%"}, "mean coordination number": {"bar": "missed, with an error in a change of 13% (15% among films), against a bar of 10% and 69% for predicting no change", "least_change_taken_as_resolved": "17%"}}}, "atoms_in_the_cell": {"Hf": 11, "O": 62, "Si": 11, "Y": 12}, "density_g_per_cm3": 5.562, "youngs_modulus_gpa": 104.608, "mean_coordination": 5.5, "mean_bond_length_angstrom": 2.073, "formation_energy_ev_per_atom": -3.515, "bulk_modulus_gpa": 73.248, "shear_modulus_gpa": 41.446, "failures": [], "structure_from_the_learned_potential": {"cubic_cell_side_angstrom": 10.886, "positions_angstrom": {"Hf": [[1.46, 4.417, 2.394], [5.969, 10.179, 10.057], [1.462, 7.058, 7.451], [6.074, 7.487, 7.311], [6.265, 2.744, 3.398], [1.96, 10.522, 5.59], [6.979, 2.872, 6.559], [9.396, 8.746, 7.83], [10.552, 1.467, 7.661], [9.645, 3.13, 4.442], [8.849, 5.387, 7.473]], "O": [[9.504, 7.213, 4.153], [7.231, 4.123, 8.16], [3.08, 3.691, 1.418], [0.114, 4.351, 3.871], [6.629, 5.965, 10.295], [1.229, 5.588, 8.898], [9.293, 5.461, 9.585], [6.535, 9.764, 1.059], [6.848, 1.206, 9.81], [7.958, 7.17, 8.412], [10.22, 6.77, 6.907], [1.305, 9.137, 10.831], [0.187, 8.283, 8.753], [4.364, 2.331, 10.243], [0.57, 2.583, 1.564], [2.372, 8.754, 2.323], [4.104, 10.594, 9.811], [1.439, 0.833, 8.186], [1.82, 1.313, 3.523], [8.892, 7.787, 10.727], [4.504, 7.336, 1.811], [2.459, 6.764, 0.392], [4.23, 4.735, 10.119], [2.183, 6.308, 2.973], [5.962, 10.295, 3.612], [0.297, 5.086, 0.914], [2.099, 6.232, 5.77], [0.591, 10.812, 1.705], [6.891, 1.339, 2.104], [7.553, 1.794, 4.841], [2.95, 7.66, 8.653], [8.176, 3.82, 3.184], [3.401, 9.838, 4.537], [9.617, 1.326, 9.634], [1.486, 8.79, 6.478], [10.1, 10.426, 7.1], [0.377, 9.818, 4.422], [8.248, 5.934, 1.532], [9.999, 1.421, 3.298], [1.922, 3.275, 9.968], [8.257, 3.538, 0.462], [10.85, 8.14, 1.912], [8.004, 10.055, 8.905], [8.418, 10.067, 2.874], [5.731, 3.786, 5.202], [4.849, 6.044, 7.341], [10.59, 1.752, 5.715], [8.396, 8.802, 5.935], [5.714, 8.422, 9.112], [8.306, 1.483, 7.528], [2.656, 3.681, 7.524], [3.489, 10.478, 7.156], [8.862, 3.929, 6.116], [7.052, 7.628, 3.783], [6.158, 4.054, 1.771], [4.534, 1.729, 3.679], [10.873, 3.458, 8.313], [5.507, 8.701, 5.914], [2.812, 3.737, 4.113], [5.509, 1.667, 7.163], [3.024, 1.557, 5.71], [7.544, 6.38, 6.075]], "Si": [[3.062, 2.156, 4.193], [0.516, 1.29, 2.521], [8.131, 7.463, 4.981], [6.978, 10.661, 2.395], [8.2, 0.809, 9.011], [1.043, 9.303, 1.497], [1.497, 4.045, 8.575], [7.761, 4.45, 1.73], [2.901, 7.244, 1.843], [8.103, 6.554, 10.036], [3.384, 3.509, 10.762]], "Y": [[8.621, 7.963, 2.089], [5.044, 0.062, 5.629], [9.358, 10.748, 4.862], [0.756, 7.604, 4.339], [6.286, 3.609, 10.179], [10.294, 3.391, 10.691], [5.003, 8.437, 3.719], [2.239, 9.677, 8.914], [3.584, 1.56, 8.213], [0.302, 6.975, 10.629], [4.408, 6.828, 10.136], [3.733, 4.758, 5.935]]}}, "structure_relaxed_by_dft": {"cubic_cell_side_angstrom": 10.894, "positions_angstrom": {"Hf": [[1.452, 4.425, 2.39], [5.991, 10.182, 10.068], [1.466, 7.069, 7.459], [6.088, 7.488, 7.326], [6.276, 2.741, 3.402], [1.95, 10.544, 5.604], [6.995, 2.878, 6.555], [9.408, 8.746, 7.835], [10.564, 1.468, 7.666], [9.652, 3.12, 4.449], [8.878, 5.384, 7.479]], "O": [[9.51, 7.223, 4.151], [7.248, 4.128, 8.16], [3.076, 3.701, 1.42], [0.122, 4.336, 3.879], [6.636, 5.969, 10.294], [1.228, 5.596, 8.904], [9.306, 5.473, 9.59], [6.552, 9.755, 1.064], [6.845, 1.205, 9.811], [7.971, 7.174, 8.414], [10.242, 6.775, 6.907], [1.324, 9.142, 10.836], [0.187, 8.276, 8.763], [4.367, 2.336, 10.25], [0.572, 2.589, 1.551], [2.368, 8.757, 2.325], [4.129, 10.606, 9.796], [1.445, 0.845, 8.19], [1.819, 1.309, 3.507], [8.896, 7.798, 10.731], [4.504, 7.324, 1.845], [2.456, 6.759, 0.399], [4.226, 4.742, 10.12], [2.171, 6.31, 2.982], [5.944, 10.291, 3.616], [0.286, 5.095, 0.916], [2.122, 6.262, 5.768], [0.581, 10.818, 1.706], [6.892, 1.33, 2.113], [7.585, 1.8, 4.845], [2.953, 7.664, 8.669], [8.194, 3.809, 3.182], [3.385, 9.82, 4.555], [9.617, 1.34, 9.631], [1.475, 8.82, 6.517], [10.112, 10.435, 7.122], [0.374, 9.823, 4.44], [8.241, 5.949, 1.557], [10.007, 1.426, 3.3], [1.916, 3.287, 9.975], [8.262, 3.557, 0.461], [10.857, 8.147, 1.91], [8.01, 10.058, 8.91], [8.416, 10.075, 2.9], [5.749, 3.785, 5.197], [4.861, 6.043, 7.322], [10.604, 1.737, 5.715], [8.413, 8.804, 5.945], [5.732, 8.421, 9.127], [8.311, 1.475, 7.52], [2.665, 3.694, 7.525], [3.487, 10.494, 7.156], [8.88, 3.928, 6.12], [7.048, 7.632, 3.794], [6.161, 4.061, 1.79], [4.536, 1.731, 3.687], [10.878, 3.469, 8.295], [5.527, 8.719, 5.941], [2.799, 3.738, 4.106], [5.518, 1.67, 7.154], [3.009, 1.554, 5.704], [7.567, 6.382, 6.09]], "Si": [[3.055, 2.155, 4.184], [0.51, 1.294, 2.51], [8.139, 7.467, 4.987], [6.973, 10.656, 2.406], [8.2, 0.808, 9.011], [1.043, 9.312, 1.493], [1.5, 4.052, 8.574], [7.765, 4.461, 1.74], [2.898, 7.242, 1.853], [8.108, 6.566, 10.031], [3.382, 3.513, 10.769]], "Y": [[8.623, 7.982, 2.085], [5.03, 0.065, 5.623], [9.355, 10.76, 4.877], [0.755, 7.618, 4.352], [6.287, 3.616, 10.172], [10.297, 3.409, 10.692], [4.989, 8.418, 3.753], [2.247, 9.688, 8.917], [3.604, 1.558, 8.218], [0.29, 6.988, 10.638], [4.409, 6.837, 10.153], [3.733, 4.765, 5.919]]}}, "run_times": ["melt and quench on the learned potential PET-MAD-S 1.6 (with VASP's single points, to correct its pressure), 6 runs (96 to 102 atoms): 6,607 to 10,353 s each on 4 vCPUs (AMD EPYC).", "r²SCAN+rVV10 relaxation in VASP, 6 runs (96 to 102 atoms): 234 to 477 s each on 16 vCPUs (AMD EPYC, Intel Xeon).", "r²SCAN response to a field in VASP, 4 runs (96 to 102 atoms): 892 to 1,740 s each on 16 vCPUs (AMD EPYC, Intel Xeon).", "r²SCAN+rVV10 force constants in VASP, 4 runs (96 to 102 atoms): 483 to 1,546 s each on 16 vCPUs (AMD EPYC, Intel Xeon).", "r²SCAN+rVV10 elastic constants in VASP, 6 runs (96 to 102 atoms): 704 to 1,409 s each on 16 vCPUs (AMD EPYC, Intel Xeon).", "HSE06 levels in VASP, 4 runs (96 to 102 atoms): 180 to 244 s each on 16 vCPUs (AMD EPYC, Intel Xeon).", "r²SCAN optical spectrum in VASP, 4 runs (96 to 102 atoms): 384 to 739 s each on 16 vCPUs (AMD EPYC)."]}